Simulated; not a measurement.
{"formula": "CaHfS3", "space_group": "Pnma", "property": "band gap under pressure", "method": {"name": "r²SCAN, from cells of slightly less and more volume with the shape and atoms relaxed, at 0 K", "program": "dft", "known_error": "In our tests of r²SCAN on nine mostly stiff crystals without moments, the gap's dE/d ln V was on average 1.0 eV from the measured one and its dE/dP 7 meV per GPa, though a soft crystal's error per GPa can be many times that."}, "notes": ["The slopes leave out spin–orbit coupling, which can change them.", "The remaining notes are on the crystal's structure and ground state.", "The gap in r²SCAN is typically 20 to 30% too narrow, by our tests."], "caution": "Some of these results are doubtful; see the notes after them.", "values": {"gap_slope_with_pressure_meV_per_GPa": -12.0, "gap_slope_with_log_volume_eV": 0.93, "least_direct_gap_slope_with_log_volume_eV": 0.93, "hydrostatic_bulk_modulus_GPa": 77.0}, "structure": {"cell": {"a": 6.999, "b": 9.562, "c": 6.533}, "sites": [["Ca", "4c", 0.0908, 0.25, 0.4681], ["Hf", "4a", 0, 0, 0], ["S", "4c", 0.4672, 0.25, 0.622], ["S", "8d", 0.1911, 0.5616, 0.6841]], "relaxed_in": "r²SCAN", "starting_structure": "a calculated one from the Materials Project"}, "ground_state": {"method": "r²SCAN", "program": "dft", "energy_above_hull_meV_per_atom": 30, "band_gap_eV": 1.83, "band_gap_with_spin_orbit_eV": 1.77, "magnetic_order": "none"}, "notes_on_the_results": {"notes": ["With 2% less and more volume (steps of 0.02 in ln V), and the shape and atoms relaxed, the pressure changes by +1.59 and −1.49 GPa, which is a bulk modulus of 77.0 GPa. Each 1% of volume changes a by 0.22%, b by 0.33% and c by 0.45%.", "The r²SCAN gap changes by −20 meV when squeezed and by +17 meV when stretched, so dE/d ln V is 0.93 eV and dE/dP is −12.0 meV per GPa.", "The gap stays direct, so the least direct gap has nearly the same slope.", "A slope of under 1 eV in the volume is within the method's error, so even its sign is unsure."]}, "run_times": {"this_property": ["r²SCAN relaxation in a fixed cell, 6 runs (20 atoms, 96 k-points): from 11 s (1 step) to 29 s (4 steps) on 16 vCPUs (AMD EPYC), summing to 2.0 min.", "r²SCAN single point with band energies, 3 runs (20 atoms, 24 k-points, bands at 52 k-points): 12 to 16 s each on 16 vCPUs (AMD EPYC), summing to 43 s.", "Together these used 43 vCPU-minutes."]}}